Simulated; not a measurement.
{"formula": "WSi2", "space_group": "I4/mmm", "property": "relaxed structure and ground state", "method": {"name": "PBE", "program": "VASP 6.6.1", "in_general": "The crystal is relaxed with density functional theory in VASP, a plane-wave PAW code, using PBE, a GGA functional, with spin. DFT starts from a learned potential's guess (PET-MAD or PET-OMat) where that lies near the starting structure, and from the starting structure too where the guess goes far. A few collinear magnetic orders are tried wherever a moment survives, and the relaxation keeps the starting symmetry unless such an order lowers it. All this is at 0 K, for perfectly ordered crystals, without zero-point energy, spin–orbit coupling, a Hubbard U or long-range dispersion forces. VASP gives the energies, forces and stresses, and our own optimiser moves the atoms and the cell, with the stress corrected for the finite cutoff."}, "values": {"volume_Å3_per_atom": 13.67, "density_g_per_cm3": 9.72, "formation_energy_eV_per_atom": -0.337, "band_gap_eV": 0.0, "magnetic_order": "none"}, "structure": {"cell": {"a": 3.229, "c": 7.865}, "sites": [["W", "2a", 0, 0, 0], ["Si", "4e", 0, 0, 0.3346]], "relaxed_in": "PBE", "starting_structure": "a measured one from the Crystallography Open Database", "before_relaxation": {"space_group": "I4/mmm", "cell": {"a": 3.214, "c": 7.83}, "sites": [["W", "2a", 0, 0, 0], ["Si", "4e", 0, 0, 0.3347]]}}, "measured": ["Measured at an unlisted temperature: a = 3.214 Å and c = 7.830 Å (Materials Research Society Symposia Proceedings 646 N4.3.1, 2001; COD 1532195). The relaxed volume is 1.4% larger. In the measured cell, the relaxed fractional coordinates put every atom within 0.01 Å of its measured place."], "notes_on_the_results": {"notes": ["Relaxed WSi₂: space group I4/mmm, 3 atoms in the primitive cell, 13.67 Å³ per atom, 9.72 g/cm³", "Neighbours: W has 10 Si at 2.63 Å and 4 W at 3.23 Å. Si has 5 Si (1 at 2.60 and 4 at 2.64 Å) and 5 W at 2.63 Å.", "Formation energy: −0.337 eV per atom, from bcc W (space group Im-3m) and Si (space group Fd-3m).", "Magnetism: no moments. No lower state came from starting with parallel spins.", "Band gap (PBE): none, so it is a metal. Its electrons could fill whole bands, but these overlap the next by at least 1.22 eV. The density of states at the Fermi level, averaged over about 0.1 eV, is 0.08 per eV per atom."]}, "run_times": {"this_calculation": ["VASP, PBE single point, 3 runs (3 atoms, light settings): from 7 s (576 k-points) to 22 s (576 k-points, spin-polarised) on 16 vCPUs (AMD EPYC), summing to 43 s.", "The learned potential PET-OMat, finite-difference Hessian to precondition DFT's relaxation, 2 runs (3 atoms): 12 s each on 4 vCPUs (AMD EPYC).", "VASP, PBE relaxation, 2 runs (3 atoms, 2 steps): 13 s (512 k-points) and 20 s (3,087 k-points) on 16 vCPUs (Intel Xeon).", "VASP, PBE single point with band energies (3 atoms, 1,125 k-points, bands at 284 k-points): 21 s on 16 vCPUs (Intel Xeon).", "Together these used 27 vCPU-minutes."]}}